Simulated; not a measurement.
{"material": "amorphous Si₃₉La₃₁Zr₃₀ oxide", "family": "amorphous high-κ oxides", "design": {"base": "Zr", "second": "La", "second_percent": 31, "third": "Si", "third_percent": 39, "fourth": null, "fourth_percent": 0, "nitrogen": 0}, "nominal_atomic_percent": {"La": 10.9, "O": 64.85, "Si": 13.71, "Zr": 10.54}, "method": "One cell of this glass, which learned potentials quenched from the melt and DFT then relaxed. One cell's values scatter about the glass's. Springs kept the hot anions from pairing. So fast a quench leaves more disorder than a real glass has, and the composition may really crystallise or unmix. VASP then calculated the cells in r²SCAN+rVV10 at one k-point, without spin. A cell counts as relaxed if no force is over 0.15 eV/Å. A learned potential proposes how the ions follow a strain or a field, and directions in which it slides are pinned. That can leave one cell's modulus a fifth too high. The moduli are Voigt's averages, an upper bound. Neighbours are counted within 1.32 times the cation's usual distance to its three nearest anions, and their means are over the cations. The mean bond length averages each kind of bond's median. The formation energy is from the elements' crystals and molecules, whose runs had their own cutoff and k-meshes, with no correction. The electrons' responses are plain r²SCAN's. The spectrum is of independent electrons on a finer mesh, with the empty bands raised by HSE06's shift. Tauc's line is fitted where α is 30,000 to 200,000 per cm, and no gap is given where it ends well below the cells' lowest transitions. The index is at 633 nm, from ε∞ in a finite field, with that spectrum's dispersion.", "check_against_measurements": {"summary": "Against measurements on dense films and bulk glasses of oxides and oxynitrides, this method's mean error, and its root-mean-square error in a change, were: density 1% low and 5% (45 cases); Young's modulus 18% low and 21% (29 cases); index 1% high and 3% (34 cases); dielectric constant κ 3% low and 37% (76 cases); Tauc gap 13% low and 23% (31 cases, and 1 with no value). Over amorphous materials of all sorts, they were 1% high and 2% for 50 bond lengths, and 1% high and 13% for 53 coordination numbers. No formation energy or thermal conductivity was compared.", "properties": {"density": {"bar": "met", "least_change_taken_as_resolved": "12%"}, "Young's modulus": {"bar": "missed, with an error in a change of 21% (23% among films), against a bar of 11% and 64% for predicting no change", "least_change_taken_as_resolved": "26%"}, "refractive index": {"bar": "missed, with an error in a change of 4.1% among films, against a bar of 3.5% and 19% for predicting no change", "least_change_taken_as_resolved": "7%"}, "dielectric constant κ": {"bar": "missed, with an error in a change of 37% (45% among films), against a bar of 15% and 90% for predicting no change", "least_change_taken_as_resolved": "57%"}, "Tauc gap": {"bar": "missed, with an error in a change of 23%, against a bar of 9% and 39% for predicting no change", "least_change_taken_as_resolved": "26%"}, "mean bond length": {"bar": "missed, with an error in a change of 2.7% among films, against a bar of 2% and 22% for predicting no change", "least_change_taken_as_resolved": "4%"}, "mean coordination number": {"bar": "missed, with an error in a change of 13% (15% among films), against a bar of 10% and 69% for predicting no change", "least_change_taken_as_resolved": "17%"}}}, "known_limit": "In the comparison with measurements, five of nine films with much La or Zr had a calculated κ of 1.6 to 1.8 times the measured one, though two of LaLuO₃ had a third too little. So a rise in κ that comes from adding either may not be real.", "atoms_in_the_cell": {"La": 12, "O": 66, "Si": 14, "Zr": 10}, "density_g_per_cm3": 4.491, "youngs_modulus_gpa": 75.704, "mean_coordination": 5.556, "mean_bond_length_angstrom": 2.164, "formation_energy_ev_per_atom": -3.416, "bulk_modulus_gpa": 64.455, "shear_modulus_gpa": 29.022, "failures": [], "structure_from_the_learned_potential": {"cubic_cell_side_angstrom": 11.45, "positions_angstrom": {"La": [[0.594, 2.408, 6.058], [2.21, 10.833, 3.795], [3.279, 9.709, 7.625], [5.0, 1.264, 5.933], [6.698, 11.338, 2.461], [2.727, 9.545, 0.005], [2.873, 6.849, 2.73], [9.359, 5.351, 3.214], [6.759, 9.159, 9.105], [4.663, 6.157, 7.044], [3.775, 4.281, 11.232], [10.027, 9.451, 1.95]], "O": [[1.362, 1.277, 7.912], [8.217, 7.048, 10.353], [2.203, 4.683, 6.029], [2.593, 11.229, 9.668], [5.469, 8.867, 6.931], [6.566, 4.797, 10.576], [4.32, 0.537, 2.963], [0.488, 0.926, 4.283], [9.416, 0.403, 10.688], [0.271, 5.65, 2.168], [7.932, 8.568, 6.492], [0.311, 9.385, 3.767], [10.038, 1.99, 7.823], [9.543, 9.308, 10.73], [1.223, 3.677, 1.032], [9.53, 1.993, 5.233], [7.192, 1.99, 7.396], [8.073, 4.924, 8.559], [4.799, 9.703, 9.781], [7.009, 11.007, 6.292], [10.021, 7.881, 8.659], [8.941, 10.464, 8.491], [10.018, 10.78, 6.112], [6.856, 0.125, 10.031], [6.195, 3.314, 2.282], [10.962, 4.615, 6.807], [3.219, 2.567, 5.086], [7.373, 6.862, 3.89], [11.084, 7.895, 6.012], [0.845, 1.344, 10.663], [1.904, 6.021, 11.081], [2.266, 4.341, 3.373], [2.158, 0.541, 1.468], [3.434, 10.871, 5.666], [0.987, 6.268, 8.575], [4.685, 0.235, 7.942], [2.711, 8.98, 2.174], [2.429, 8.211, 9.605], [8.621, 2.878, 2.745], [1.127, 6.839, 4.435], [11.045, 1.382, 1.531], [7.492, 1.431, 0.78], [3.552, 5.767, 9.126], [10.689, 7.038, 11.269], [4.351, 5.162, 4.558], [4.498, 11.325, 0.496], [11.055, 4.146, 9.807], [6.391, 9.37, 4.381], [11.226, 3.485, 3.512], [9.631, 4.363, 0.763], [11.435, 10.783, 9.197], [7.513, 5.427, 1.711], [8.094, 2.633, 10.133], [7.188, 4.301, 4.393], [3.901, 2.413, 0.937], [9.077, 11.273, 2.91], [0.374, 10.48, 0.575], [5.243, 3.987, 7.33], [6.783, 1.532, 4.23], [2.702, 7.432, 6.729], [6.239, 6.825, 8.794], [5.05, 2.446, 9.845], [10.074, 7.575, 3.518], [5.233, 7.529, 2.871], [4.383, 5.434, 1.608], [7.455, 9.027, 2.105]], "Si": [[9.926, 10.634, 9.777], [7.181, 2.93, 3.551], [0.685, 0.632, 0.676], [7.272, 5.922, 9.616], [2.228, 6.609, 9.559], [0.879, 4.16, 2.542], [6.679, 8.169, 3.254], [3.104, 4.128, 4.77], [6.653, 9.47, 5.985], [1.178, 0.529, 9.295], [3.771, 0.963, 1.501], [7.95, 1.113, 10.714], [11.4, 7.949, 4.366], [9.726, 7.723, 10.218]], "Zr": [[8.761, 0.877, 6.634], [1.055, 6.27, 6.595], [7.786, 3.659, 0.72], [9.753, 9.099, 6.996], [5.927, 5.432, 2.979], [10.223, 1.473, 3.352], [6.443, 3.278, 8.659], [9.905, 3.89, 8.317], [4.753, 0.44, 9.864], [11.436, 5.093, 0.057]]}}, "structure_relaxed_by_dft": {"cubic_cell_side_angstrom": 11.42, "positions_angstrom": {"La": [[0.622, 2.408, 6.062], [2.209, 10.81, 3.79], [3.248, 9.769, 7.664], [4.992, 1.273, 5.974], [6.657, 11.304, 2.43], [2.695, 9.464, 0.018], [2.809, 6.766, 2.644], [9.32, 5.317, 3.235], [6.691, 9.207, 9.097], [4.638, 6.223, 7.015], [3.876, 4.235, 11.132], [9.977, 9.432, 1.95]], "O": [[1.38, 1.211, 7.885], [8.218, 7.054, 10.361], [2.22, 4.728, 6.061], [2.554, 11.227, 9.752], [5.398, 8.852, 6.914], [6.576, 4.818, 10.567], [4.288, 0.728, 2.904], [0.498, 0.931, 4.289], [9.376, 0.405, 10.652], [0.318, 5.62, 2.176], [7.859, 8.503, 6.437], [0.281, 9.394, 3.792], [10.046, 1.941, 7.83], [9.509, 9.288, 10.708], [1.267, 3.625, 1.056], [9.514, 1.991, 5.253], [7.192, 1.981, 7.331], [8.113, 4.97, 8.555], [4.749, 9.762, 9.738], [6.964, 10.961, 6.301], [10.035, 7.866, 8.634], [8.905, 10.443, 8.451], [9.965, 10.703, 6.057], [6.791, 0.187, 10.014], [6.148, 3.296, 2.242], [10.943, 4.588, 6.822], [3.224, 2.59, 5.155], [7.326, 6.85, 3.891], [11.019, 7.836, 5.982], [0.753, 1.361, 10.633], [1.981, 6.016, 11.118], [2.257, 4.282, 3.413], [2.128, 0.507, 1.448], [3.453, 10.868, 5.644], [1.002, 6.202, 8.615], [4.581, 0.356, 8.023], [2.646, 8.936, 2.209], [2.481, 8.16, 9.577], [8.59, 2.873, 2.731], [1.168, 6.847, 4.43], [11.002, 1.368, 1.561], [7.465, 1.472, 0.76], [3.577, 5.692, 9.127], [10.715, 7.024, 11.234], [4.328, 5.203, 4.542], [4.538, 11.04, 0.605], [11.094, 4.095, 9.802], [6.298, 9.339, 4.353], [11.171, 3.474, 3.521], [9.647, 4.361, 0.769], [11.404, 10.73, 9.178], [7.504, 5.416, 1.715], [8.119, 2.665, 10.066], [7.141, 4.275, 4.369], [3.902, 1.992, 0.309], [9.021, 11.248, 2.9], [0.335, 10.438, 0.56], [5.31, 4.068, 7.189], [6.758, 1.506, 4.202], [2.65, 7.467, 6.789], [6.228, 6.84, 8.783], [5.111, 2.562, 9.656], [10.073, 7.526, 3.473], [5.209, 7.484, 2.776], [4.359, 5.316, 1.602], [7.431, 9.008, 2.098]], "Si": [[9.887, 10.601, 9.746], [7.137, 2.905, 3.518], [0.642, 0.621, 0.668], [7.275, 5.949, 9.607], [2.264, 6.561, 9.564], [0.884, 4.115, 2.559], [6.63, 8.146, 3.225], [3.107, 4.147, 4.81], [6.589, 9.434, 5.96], [1.146, 0.525, 9.295], [3.75, 0.842, 1.399], [7.927, 1.149, 10.661], [11.38, 7.927, 4.347], [9.727, 7.709, 10.196]], "Zr": [[8.758, 0.842, 6.643], [1.028, 6.278, 6.626], [7.796, 3.671, 0.703], [9.675, 9.032, 6.957], [5.896, 5.412, 2.975], [10.176, 1.465, 3.377], [6.5, 3.355, 8.524], [9.9, 3.843, 8.342], [4.671, 0.574, 9.971], [0.035, 5.069, 0.066]]}}, "run_times": ["melt and quench on the learned potential PET-MAD-S 1.6 (with VASP's single points, to correct its pressure), 6 runs (97 to 102 atoms): 5,049 to 6,894 s each on 4 vCPUs (AMD EPYC, Intel Xeon).", "r²SCAN+rVV10 relaxation in VASP, 6 runs (97 to 102 atoms): 320 to 1,469 s each on 16 vCPUs (AMD EPYC, Intel Xeon).", "r²SCAN response to a field in VASP, 4 runs (97 to 102 atoms): 1,616 to 4,037 s each on 16 vCPUs (AMD EPYC, Intel Xeon).", "r²SCAN+rVV10 force constants in VASP, 4 runs (97 to 102 atoms): 636 to 1,105 s each on 16 vCPUs (AMD EPYC, Intel Xeon).", "r²SCAN+rVV10 elastic constants in VASP, 6 runs (97 to 102 atoms): 1,163 to 1,985 s each on 16 vCPUs (AMD EPYC, Intel Xeon).", "HSE06 levels in VASP, 4 runs (97 to 102 atoms): 205 to 493 s each on 16 vCPUs (AMD EPYC, Intel Xeon).", "r²SCAN optical spectrum in VASP, 4 runs (97 to 102 atoms): 946 to 1,634 s each on 16 vCPUs (AMD EPYC, Intel Xeon).", "r²SCAN response to a field in VASP (again, by damped steps, as the Born charges had missed their sum rule), 2 runs (97 to 102 atoms): 2,714 to 3,364 s each on 16 vCPUs (AMD EPYC)."]}